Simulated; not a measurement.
{"formula": "ScRu3Ga4", "space_group": "Pmma", "property": "Bader charges", "method": {"name": "r²SCAN, with Bader's analysis of the density", "program": "our DFT code", "known_error": "In our tests on over 100 crystals, our DFT code's and VASP's mean charges of an element differed by 0.01 e in the median, and by about 0.3 e at most, in perchlorates, where our DFT code's match a calculation with all the electrons."}, "notes": ["Sites are numbered by element in the order of the structure's list, and are given only where an element's atoms differ by 0.05 e or more.", "A Bader charge is not an oxidation state: in a salt it's usually smaller, and in an alloy it also counts how the atoms share the space.", "Our own script averages the atoms' charges, and gives any maximum of the density on a bond between two like atoms of a non-metal or metalloid to those atoms.", "Electrons between the atoms, as in an electride, count as an atom's unless the density has a maximum there."], "structure": {"cell": {"a": 8.606, "b": 6.25, "c": 4.334}, "sites": [["Sc", "2a", 0, 0, 0], ["Ru", "2b", 0, 0.5, 0], ["Ru", "2e", 0.25, 0, 0.459], ["Ru", "2f", 0.25, 0.5, 0.504], ["Ga", "4h", 0, 0.275, 0.5], ["Ga", "4k", 0.25, 0.2765, 0.9982]], "relaxed_in": "r²SCAN", "starting_structure": "a calculated one from the Alexandria database"}, "values": {"mean_charges_e": {"Sc": 1.48, "Ru": -0.78, "Ga": 0.21}, "charges_of_unlike_sites_e": {"Ru1": -0.9, "Ru2": -0.89, "Ru3": -0.54}, "mean_basin_volumes_Å3": {"Sc": 10.4, "Ru": 18.0, "Ga": 13.1}}, "ground_state": {"method": "r²SCAN", "program": "our DFT code", "energy_above_hull_meV_per_atom": 87, "magnetic_order": "none"}, "run_times": {"this_property": ["Our DFT code, r²SCAN single point with Bader charges (16 atoms, 360 k-points): 28 s on 16 vCPUs (Intel Xeon)."]}}